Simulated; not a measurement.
{"formula": "GaS", "space_group": "P6_3/mmc", "property": "sound speeds, the Debye temperature, and rough estimates of the thermal conductivity", "method": {"name": "Christoffel's equation for sound, starting from the crystal as relaxed in LDA", "program": "dft", "run_in": "LDA", "by_quantity": ["Debye temperature, longitudinal speed of sound, transverse speed of sound: LDA, from the elastic constants"], "in_general": "The elastic constants, from strained cells in the ground state's own method, give the speeds and the Debye temperature. Cahill's model gives the conductivity of a glass, and Slack's formula a rough one for the crystal, with no scattering calculated and the anharmonicity guessed from Poisson's ratio. In our test on 51 measured crystals, with r²SCAN's elastic constants, Slack's was typically off by a factor of 2.6, either way. The ground state's own program gives the stresses. Our own scripts fit the elastic constants to them, and apply the published formulas.", "caveats": ["LDA has no long-range dispersion forces, so any speed that rests on contacts between neutral layers, chains or molecules is unsure."]}, "notes": ["LDA has no long-range dispersion forces, so any speed that rests on contacts between neutral layers, chains or molecules is unsure."], "values": {"longitudinal_sound_speed_of_a_polycrystal_in_km/s": 4.03, "shear_sound_speed_of_a_polycrystal_in_km/s": 2.35, "Debye_mean_of_the_sound_speeds_in_km/s": 2.36, "highest_sound_speed_in_any_direction_in_km/s": 5.48, "lowest_sound_speed_in_any_direction_in_km/s": 1.55, "acoustic_impedance_of_a_polycrystal_in_MRayl": 16.5, "Debye_temperature_from_the_elastic_constants_in_K": 256, "least_lattice_thermal_conductivity_at_300_K_by_Cahill's_model_in_W/(m_K)": 0.61, "lattice_thermal_conductivity_at_300_K_by_Slack's_formula_in_W/(m_K)": 2.9}, "structure": {"cell": {"a": 3.536, "c": 15.238}, "sites": [["Ga", "4f", "1/3", "2/3", 0.1709], ["S", "4f", "1/3", "2/3", 0.6002]], "relaxed_in": "LDA", "starting_structure": "a measured one from the Crystallography Open Database"}, "notes_on_the_results": {"notes": ["Sound, from the elastic constants by the DFT code's LDA: in a polycrystal 4.03 km/s lengthwise and 2.35 in shear, from a bulk modulus of 36.4 GPa, a shear modulus of 22.6 GPa and a density of 4.10 g/cm³. Its acoustic impedance is 16.5 MRayl.", "The three waves' speeds in km/s are 5.48, 3.32 and 1.55 along a; 3.00, 1.55 and 1.55 along c. Over all directions they range from 1.55 to 5.48.", "Debye temperature: 256 K, from a mean speed of 2.36 km/s, which is over the single crystal's directions and weights the slowest waves most.", "Cahill's model gives 0.61 W/(m K) at 300 K for the conductivity that its lattice would have as a glass, which is roughly the least that it could have.", "Slack's formula gives 2.9 W/(m K) at 300 K, for 8 atoms in the primitive cell and a Grüneisen parameter of 1.47, which is only guessed from Poisson's ratio, 0.24. No scattering of phonons was calculated."]}, "run_times": {"this_calculation": ["LDA relaxation in a fixed cell for the elastic constants, 5 runs (8 atoms, 128 k-points): from 3 s (1 step) to 25 s (6 steps) on 4 vCPUs (Intel Xeon), summing to 63 s."]}}